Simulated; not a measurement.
{"formula": "Ni3Ge2", "space_group": "Cmcm", "property": "Bader charges", "method": {"name": "r²SCAN, with Bader's analysis of the density", "program": "our DFT code", "known_error": "In our tests on over 100 crystals, our DFT code's and VASP's mean charges of an element differed by 0.01 e in the median, and by about 0.3 e at most, in perchlorates, where our DFT code's match a calculation with all the electrons."}, "notes": ["A Bader charge is not an oxidation state: in a salt it's usually smaller, and in an alloy it also counts how the atoms share the space.", "Our own script averages the atoms' charges, and gives any maximum of the density on a bond between two like atoms of a non-metal or metalloid to those atoms.", "Electrons between the atoms, as in an electride, count as an atom's unless the density has a maximum there."], "caution": "The crystal's structure or ground state is in some doubt; see the notes after the results.", "values": {"mean_charges_e": {"Ni": -0.11, "Ge": 0.16}, "mean_basin_volumes_Å3": {"Ni": 11.8, "Ge": 14.3}}, "structure": {"cell": {"a": 3.237, "b": 11.33, "c": 6.972}, "sites": [["Ni", "4c", 0, 0.4699, 0.25], ["Ni", "8f", 0, 0.3422, 0.5574], ["Ge", "4a", 0, 0, 0], ["Ge", "4c", 0, 0.2572, 0.25]], "relaxed_in": "r²SCAN", "starting_structure": "a calculated one from the Open Quantum Materials Database"}, "ground_state": {"method": "r²SCAN", "program": "our DFT code", "energy_above_hull_meV_per_atom": 44, "magnetic_order": "none"}, "notes_on_the_results": {"notes": ["The remaining notes are on the crystal's structure and ground state.", "The crystal lies 44 meV per atom above another structure of this formula, one built by analogy with a form of Ni₃Sn₂, in space group Pnma."]}, "run_times": {"this_property": ["Our DFT code, r²SCAN single point with Bader charges (10 atoms, 750 k-points): 63 s on 4 vCPUs (AMD EPYC)."]}}